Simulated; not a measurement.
{"formula": "LaAgAu", "space_group": "Immm", "property": "electric field gradients and quadrupole couplings", "method": {"name": "r²SCAN", "program": "dft", "known_error": "These runs use's own PAW data, which differ from the ground state's."}, "notes": ["The gradients are for atoms at rest. Vzz is the tensor's principal value of largest size. A coupling is the size of eQVzz/h, for the isotope's tabulated quadrupole moment Q (Stone, IAEA, INDC(NDS)-0833, 2021).", "Spin–orbit coupling is left out, which can move the gradients at and beside Au. In our tests it moved some heavy elements' by next to nothing, and Bi's in Bi₂Se₃ by over half."], "caution": "Some of these results are doubtful; see the notes after them.", "structure": {"cell": {"a": 4.772, "b": 7.472, "c": 8.231}, "sites": [["La", "4g", 0, 0.2475, 0], ["Ag", "4i", 0, 0, 0.3356], ["Au", "4j", 0.5, 0, 0.1701]], "relaxed_in": "r²SCAN", "starting_structure": "a calculated one from the Alexandria database"}, "values": {"sites": {"La": {"Vzz_1e21_V_per_m2": 4.12, "asymmetry": 0.03, "isotope": "139La", "quadrupole_coupling_size_MHz": 20.5, "highest_NQR_line_MHz": 4.4}, "Ag": {"Vzz_1e21_V_per_m2": 12.7, "asymmetry": 0.23}, "Au": {"Vzz_1e21_V_per_m2": 31.3, "asymmetry": 0.09, "Vzz_axis": "along b", "isotope": "197Au", "quadrupole_coupling_size_MHz": 414, "highest_NQR_line_MHz": 207}}}, "ground_state": {"method": "r²SCAN", "program": "dft", "energy_above_hull_meV_per_atom": 25, "magnetic_order": "none"}, "notes_on_the_results": {"notes": ["By Löwdin's projections in the DFT code, Au's d orbitals hold 9.66 electrons, and dxy + dx²−y² − (dxz + dyz)/2 − dz² is −0.02, with z along the axis of Vzz. These counts move charge from anions to cations, so they compare only between sites with like neighbours, and to about 0.03 electron. A positive imbalance makes Vzz more positive, but uneven p orbitals, which aren't counted, often outweigh it.", "The gradient at Au is less sure than the known error says. Those of linear gold(I) were 11 to 38% too small, and those of square-planar gold(III) up to 1.9 mm/s off, most of all where the measured one is near zero.", "At La and Ag, a coarser mesh of k-points may change the gradient by up to a quarter, or by 0.04 × 10²¹ V/m² where it is small.", "The remaining notes are on the crystal's structure and ground state.", "The crystal lies 25 meV per atom above another structure of this formula, one from our own calculations in space group P-62m."]}, "run_times": {"this_property": ["r²SCAN single point with electric field gradients (6 atoms, 2,880 k-points): 2.9 min on 4 vCPUs (Intel Xeon).", "r²SCAN single point with electric field gradients on a coarser k-mesh as a check (6 atoms, 1,296 k-points): 73 s on 4 vCPUs (Intel Xeon).", "r²SCAN single point (6 atoms, 576 k-points): 16 s on 4 vCPUs (AMD EPYC).", "Together these used 18 vCPU-minutes."]}}